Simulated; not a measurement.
{"material": "ZnO with Sr on 4.17% of the cation sites, stress-free", "series": ["ZnO with 2 X on cation sites, in a cell of 48 formula units, stress-free: the element X changes", "ZnO with n Sr on cation sites, in a cell of 48 formula units, stress-free: the number n changes"], "method": "Plane-wave PAW DFT in our DFT code, with static nuclei, in a neutral periodic cell of 48 formula units, Zn46Sr2O48. Structures were searched with the learned potential PET-MAD, which also proposed the steps, and relaxed on r²SCAN+rVV10's forces at the k-point (¼, ¼, ¼). Values in r²SCAN, PBEsol and LDA are each relaxed again in that functional, on its own lattice, and HSE06's are single points on the r²SCAN+rVV10 structures. Energies, gaps and charges are taken on four k-points that include Γ, after a search for lower electronic states, which also tries spin in the main method, and in the others if the gap is narrow. A gap is between the last filled and the first empty level there, a defect's included. The smooth cutoff is centred at 570 eV, or 510 eV in HSE06. The cell's size and c/a are free, and it keeps its hexagonal shape. The cations are in one fixed quasi-random arrangement. Coordinations are Hoppe's effective ones, with their weighted bond lengths. The dopants' and vacancies' sites aren't searched again in the reversed state, so it can differ in energy. Uniform reversal is a climbing elastic band on which the columns of atoms along c are held in step. The atoms are otherwise free. A barrier is its top over the starting state. That top wasn't tested for a second unstable direction, so a lower way may lie beside it. The polarisation is half the charge that a reversal moves along c, by Berry phases. Those phases, and the images' and the reversed state's energies, are at (¼, ¼, ¼). The steepest slope is the field along c at which the band's own path would run downhill throughout. Nothing is relaxed in a field, so it only estimates the intrinsic coercive field. Real films switch by nuclei and moving walls, at lower fields. The free path holds no atoms, and its barrier depends on the cell's size. It was searched with PET-MAD, on which its way between the saddles rests. The other methods have only the saddle that is highest in the main one.", "known_errors": ["The checks against measurements give mean differences, for r²SCAN+rVV10 unless another method is named. Our marks were set beforehand. A value's is in brackets, and changes between compositions or stresses have to be within 50% of their size, with 80% going the right way.", "The polarisation, against the remanent one of AlScN, AlBN, AlYN, AlGdN, GaScN and ZnMgO films: 7% off on 15 values (mark 10%); the changes are 37% off; 6 of 6 go the right way. This met our marks.", "The steepest slope of a uniform reversal's energy against its polarisation, in stress-free cells, against alloy films' coercive fields: 4.0 times as large on 9 values (mark 50%). This missed our marks. In clamped AlScN it's 6 times. Films switch by nuclei and moving walls.", "That slope's relative changes, against those of coercive fields: the changes are 39% off; 12 of 14 go the right way. This met our marks.", "Barriers have no measured values. Other dopants weren't checked, nor the effects of vacancies.", "VASP's r²SCAN+rVV10 differs by 1% on 6 barriers (of 228 meV per formula unit on average).", "In undoped crystals, on 24 barriers (of 409 meV per formula unit on average), the differences from the RPA are 3% for r²SCAN+rVV10, 4% for r²SCAN, 8% for PBEsol, 4% for LDA and 2% for HSE06.", "The free path is searched twice, the second time harder, and the lower sound one is kept. ", "Our DFT code warns that the Berry phases' mesh is coarse, but 2×2×4 k-points changed 7 polarisations by 0.2% at most.", "Another quasi-random arrangement of the dopants changed 12 uniform barriers by 4% on average, and 19 meV per formula unit at most."], "starting_state": {"r²SCAN+rVV10": {"a_A": 3.254, "c_A": 5.223, "c_over_a": 1.605, "mean_u": 0.3808, "least_and_most_buckling_of_a_column_A": [0.42, 0.66], "volume_per_cation_site_A3": 23.95, "by_element": {"Zn": {"coordination": 4.0, "bond_A": 1.97, "bader_charge_e": 1.28}, "Sr": {"coordination": 4.0, "bond_A": 2.331, "bader_charge_e": 1.55}, "O": {"coordination": 3.9, "bond_A": 1.973, "bader_charge_e": -1.29}}}, "gap_eV": {"r²SCAN+rVV10": 1.31, "HSE06": 2.64}}, "uniform_reversal": {"by the layered hexagonal structure": {"motion": "Each buckled layer flattens, and buckles the other way.", "barrier_meV_per_formula_unit": {"r²SCAN+rVV10": 116.2, "r²SCAN": 126.5, "PBEsol": 126.2, "LDA": 129.3, "HSE06": 137.6}, "polarisation_uC_per_cm2": {"r²SCAN+rVV10": 83.2, "r²SCAN": 82.6, "PBEsol": 83.4, "LDA": 85.9}, "steepest_slope_as_a_field_there_and_back_MV_per_cm": {"r²SCAN+rVV10": [18.4, 18.3], "r²SCAN": [19.6, 19.5], "PBEsol": [19.4, 19.2], "LDA": [20.3, 20.4]}, "reversed_state's_energy_meV_per_formula_unit": {"r²SCAN+rVV10": 0.0, "r²SCAN": 0.0, "PBEsol": 0.0, "LDA": 0.0}, "r²SCAN+rVV10": {"anions'_mean_travel_against_the_cations_A": 1.245, "effective_charge_of_an_anion_over_that_travel_e": -2.0, "images": {"charge_switched_uC_per_cm2": [0.0, 6.3, 14.1, 23.9, 37.1, 56.2, 82.9, 109.3, 128.5, 142.2, 152.3, 160.1, 166.4], "energy_meV_per_formula_unit": [0.0, 6.9, 26.0, 52.9, 82.2, 107.1, 116.6, 107.8, 83.4, 53.2, 26.0, 6.8, 0.0], "largest_force_left_eV_per_A": 0.04}}, "top": {"r²SCAN+rVV10": {"a_A": 3.439, "c_A": 4.495, "c_over_a": 1.307, "mean_u": 0.4996, "least_and_most_buckling_of_a_column_A": [0.0, 0.0], "volume_per_cation_site_A3": 23.02, "by_element": {"Zn": {"coordination": 4.3, "bond_A": 2.023, "bader_charge_e": 1.3}, "Sr": {"coordination": 4.9, "bond_A": 2.331, "bader_charge_e": 1.52}, "O": {"coordination": 4.2, "bond_A": 2.027, "bader_charge_e": -1.31}}}, "gap_eV": {"r²SCAN+rVV10": 1.48, "HSE06": 2.76}}}}, "lowest_free_path_found": {"search": "PET-MAD relaxed 10 paths, towards 1 reversed state. The one that was kept, by its r²SCAN+rVV10 top, began as the route by the layered hexagonal structure, taken by single columns. It has 21 high summits in PET-MAD, of which r²SCAN+rVV10 refined 1.", "barrier_meV_per_formula_unit": {"r²SCAN+rVV10": 59.2, "r²SCAN": 54.3, "PBEsol": 52.5, "LDA": 59.3, "HSE06": 48.3}, "r²SCAN+rVV10": {"barrier_eV_per_cell": 2.84, "barrier_over_the_lowest_uniform_one": 0.51, "columns_at_the_top": {"under a fifth of the way": 14, "on their way": 1, "over four fifths of the way": 9}}, "top": {"r²SCAN+rVV10": {"a_A": 3.28, "c_A": 5.243, "c_over_a": 1.599, "mean_u": 0.4797, "least_and_most_buckling_of_a_column_A": [-0.65, 0.68], "volume_per_cation_site_A3": 24.42, "by_element": {"Zn": {"coordination": 3.9, "bond_A": 1.967, "bader_charge_e": 1.29}, "Sr": {"coordination": 4.2, "bond_A": 2.351, "bader_charge_e": 1.55}, "O": {"coordination": 3.8, "bond_A": 1.969, "bader_charge_e": -1.3}}}, "gap_eV": {"r²SCAN+rVV10": 1.32, "HSE06": 2.67}}}, "changes": {"from": "ZnO, stress-free", "the barrier to uniform reversal by the layered hexagonal structure, in meV per formula unit": {"r²SCAN+rVV10": 8.6, "r²SCAN": 7.7, "PBEsol": 4.5, "LDA": 4.9, "HSE06": 6.4, "methods_agree_on_the_sign": "yes"}, "the barrier on the lowest free path found, in meV per formula unit": {"r²SCAN+rVV10": -7.7, "r²SCAN": -7.6, "PBEsol": -7.3, "LDA": -7.9, "HSE06": -7.4, "methods_agree_on_the_sign": "yes"}, "the polarisation that reverses by the layered hexagonal structure, in μC/cm²": {"r²SCAN+rVV10": -2.2, "r²SCAN": -2.3, "PBEsol": -2.2, "LDA": -2.4, "methods_agree_on_the_sign": "yes"}}, "r²SCAN+rVV10_structure_at_the_top_by_the_layered_hexagonal_structure": {"cell_A": [[10.317, 0.0, 0.0], [0.0, 11.913, 0.0], [0.0, 0.0, 8.989]], "fractional_positions": {"Zn": "0.0010 0.0018 0.9693; 0.1645 0.2539 0.9691; 0.0039 0.1677 0.2189; 0.1656 0.4203 0.2197; 0.9972 0.0017 0.4708; 0.1620 0.2588 0.4712; 0.0015 0.1672 0.7214; 0.1656 0.4191 0.7209; 0.9985 0.4995 0.9692; 0.1656 0.7463 0.9692; 0.0028 0.6649 0.2198; 0.1619 0.9116 0.2126; 0.9961 0.4989 0.4717; 0.1623 0.7417 0.4712; 0.9990 0.6649 0.7213; 0.1622 0.9124 0.7265; 0.3312 0.0014 0.9684; 0.5009 0.2503 0.9693; 0.3297 0.1728 0.2129; 0.4963 0.4108 0.2197; 0.5037 0.2558 0.4709; 0.3319 0.1731 0.7265; 0.4991 0.4163 0.7213; 0.3334 0.4988 0.9692; 0.4953 0.7505 0.9629; 0.3281 0.6644 0.2195; 0.5005 0.9213 0.2112; 0.3335 0.4991 0.4717; 0.4995 0.7453 0.4794; 0.3315 0.6644 0.7217; 0.5047 0.9161 0.7277; 0.6685 0.0022 0.9689; 0.8344 0.2475 0.9697; 0.6665 0.1675 0.2188; 0.8380 0.4079 0.2194; 0.6719 0.0022 0.4712; 0.8343 0.2463 0.4708; 0.6666 0.1678 0.7214; 0.8355 0.4127 0.7215; 0.6681 0.4935 0.9641; 0.8378 0.7542 0.9641; 0.8377 0.9250 0.2194; 0.6703 0.4938 0.4777; 0.8381 0.7550 0.4780; 0.6688 0.6652 0.7223; 0.8344 0.9203 0.7214", "Sr": "0.3326 0.0010 0.4694; 0.6674 0.6656 0.2212", "O": "0.0041 0.0045 0.2165; 0.1649 0.2544 0.2170; 0.0030 0.1669 0.4716; 0.1639 0.4228 0.4678; 0.0018 0.0019 0.7233; 0.1643 0.2537 0.7227; 0.0009 0.1678 0.9683; 0.1662 0.4196 0.9723; 0.9969 0.4998 0.2187; 0.1659 0.7469 0.2169; 0.9959 0.6622 0.4737; 0.1425 0.9017 0.4692; 0.9991 0.4988 0.7219; 0.1659 0.7473 0.7230; 0.9983 0.6647 0.9669; 0.1636 0.9129 0.9702; 0.3296 0.0040 0.2019; 0.4988 0.2462 0.2171; 0.3321 0.1939 0.4720; 0.5012 0.4205 0.4731; 0.3315 0.0010 0.7361; 0.5018 0.2500 0.7227; 0.3316 0.1716 0.9670; 0.4981 0.4166 0.9675; 0.3347 0.4993 0.2217; 0.4748 0.7623 0.2171; 0.3325 0.6655 0.4739; 0.5252 0.9043 0.4730; 0.3326 0.4982 0.7187; 0.4970 0.7493 0.7246; 0.3321 0.6636 0.9666; 0.5030 0.9173 0.9658; 0.6675 0.0012 0.2163; 0.8361 0.2438 0.2225; 0.6652 0.1673 0.4685; 0.8350 0.4122 0.4732; 0.6679 0.0030 0.7236; 0.8338 0.2471 0.7179; 0.6674 0.1684 0.9714; 0.8357 0.4129 0.9675; 0.6679 0.4727 0.2180; 0.8575 0.7650 0.2208; 0.6704 0.6626 0.4885; 0.8340 0.9197 0.4733; 0.6684 0.4950 0.7234; 0.8364 0.7537 0.7202; 0.6685 0.6656 0.9542; 0.8340 0.9194 0.9672"}}, "run_times": ["one route's r²SCAN+rVV10 relaxations and elastic bands in our DFT code, with starts and steps from PET-MAD (96 atoms): 1,304 s on 8 vCPUs (Intel Xeon).", "a search for paths with PET-MAD, and its r²SCAN+rVV10 saddles in our DFT code, 2 runs (96 atoms): 3,005 to 3,091 s each on 16 vCPUs (Intel Xeon).", "r²SCAN+rVV10 single points in our DFT code, with a search for lower electronic states and Bader charges (96 atoms): 404 s on 8 vCPUs (AMD EPYC).", "the phases, bands and saddle relaxed again in r²SCAN, in our DFT code, with steps from PET-MAD (96 atoms): 402 s on 8 vCPUs (Intel Xeon).", "r²SCAN single points in our DFT code, with a search for lower electronic states (96 atoms): 459 s on 8 vCPUs (Intel Xeon).", "the phases, bands and saddle relaxed again in PBEsol, in our DFT code, with steps from PET-MAD (96 atoms): 324 s on 8 vCPUs (Intel Xeon).", "PBEsol single points in our DFT code, with a search for lower electronic states (96 atoms): 139 s on 8 vCPUs (Intel Xeon).", "the phases, bands and saddle relaxed again in LDA, in our DFT code, with steps from PET-MAD (96 atoms): 436 s on 8 vCPUs (Intel Xeon).", "LDA single points in our DFT code, with a search for lower electronic states (96 atoms): 334 s on 8 vCPUs (Intel Xeon).", "HSE06 single points in our DFT code, with a search for lower electronic states (96 atoms): 3,162 s on 16 vCPUs (Intel Xeon).", "r²SCAN+rVV10 single points in our DFT code, with a search for lower electronic states and Berry phases (96 atoms): 197 s on 8 vCPUs (Intel Xeon).", "r²SCAN single points in our DFT code, with a search for lower electronic states and Berry phases (96 atoms): 362 s on 8 vCPUs (Intel Xeon).", "PBEsol single points in our DFT code, with a search for lower electronic states and Berry phases (96 atoms): 121 s on 8 vCPUs (AMD EPYC).", "LDA single points in our DFT code, with a search for lower electronic states and Berry phases (96 atoms): 242 s on 8 vCPUs (Intel Xeon)."]}